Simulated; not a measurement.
{"property": "binding of a point defect to a dislocation", "host": "AlAs", "host_structure": "zinc-blende", "dislocation": "perfect 60° dislocation", "burgers_vector": "1/2⟨110⟩, 4.02 Å long", "line": "⟨110⟩", "glide_plane": "{111}", "core": "Al core", "form": "glide set, with a 5/7 ring and a single period (rings as seen along the line)", "defect": "Be in place of Al", "series": ["Substitutes for Al, and its vacancy, at the perfect 60° dislocation (Al core) in AlAs, by defect", "Be in place of Al at the dislocations of AlAs, by dislocation"], "definition": "The defect's energy in the perfect crystal less that at its best place found at the core, each over the same cell without it, so that a positive value means attraction. The defect is defined by the atoms added and removed, and may take any shape. The main value has the Fermi level at the middle of each method's own gap, and on each side the charge that HSE06 makes stable there, among those found. The cores' own bands keep their filling.", "cell": "A periodic cell of 576 atoms, 16.1 Å long along the line, has two straight dislocations of opposite sign. Each lies 20 Å from the nearest other, and the cell was strained to cancel its mean stress, except along the line. They were begun undissociated, and the cell is too small for widely split partials. The two cores are chemically unlike, and can carry opposite charges, which shifts each one's electrostatic potential. One dislocation takes the defect.", "method": "Plane-wave PAW DFT in our DFT code, at 0 K, with no vibrations or spin–orbit coupling. Every run has a cutoff of 330 eV (the middle of its fade, and below the program's default for many elements), with our DFT code's larger frozen core for As, and Gaussian smearing of 0.01 eV. r²SCAN relaxed the structures, at its own lattice. The values in HSE06 and a dielectric-dependent r²SCAN hybrid (12.1% exact exchange, which is 1/ε∞ in r²SCAN) are single points on those. Each supercell's energy follows our DFT code's search for lower electronic states, magnetic ones included. The reference is a perfect supercell of 576 atoms with the same length along the line. Forces are under 0.02 eV/Å, at the k-point (¼, ¼, ¼). Charged cells have Kumagai and Oba's correction, with r²SCAN's static permittivity (a mean of 10.3), and the two cells are aligned by the potential at the atoms farthest from the cores. A charge counts only where our own test finds its carriers bound to the defect, and not spread through the cell or along a core. A carrier that only a hybrid's own relaxation would trap is missed.", "search": "At the core the learned potential PET-MAD made 56 relaxations, from unlike sites and from random leaps. At each charge of the main search another learned potential relaxed 36 starts. DFT relaxed 19 structures: the lowest of those and some sites picked for their strain or bonding, and at other charges its own lowest and some with a bond opened. The perfect crystal was searched likewise, with 4 in DFT.", "known_errors": "This kind of calculation missed its small check against measurements. In Si, r²SCAN binds neutral O 44% and neutral B 90% more strongly than measured, and neutral Au 53% more weakly, though measurements average over sites. A weaker check of sites, mostly against images of nitride alloys, passed with 9 of 10: in eight cases in GaN, AlN and diamond (four from one experiment) r²SCAN puts the solute on the observed side of the core, as its size alone would, and in GaN it picks the dislocation that gathers more Al, but not the one that gathers more Mg. Binding energies in other hosts, and the charge levels, are unchecked. In 15 repeats, a cell with 1.8 times the atoms changed r²SCAN's binding by 0.025 eV (3%) on average, and by up to 0.08 eV (20%) for a charged dopant in GaAs. In 5, a longer line changed it by 0.016 eV (1%) on average. In 29 random cases, two searches from different seeds, one twice as wide and neither with exchanges of atoms, gave main values within 0.05 eV in 25. For a vacancy and an interstitial in SiC they differed by 0.6 and 0.7 eV (19 and 66%). In 6 cases the energy at some charge differed by over 0.1 eV, so the other charges and the levels are less sure. On 67 bindings in 14 semiconductors, r²SCAN in VASP differed by 0.024 eV (2%) on average, and at most by 0.18 eV (43%), for Cu in InP. That leaves out five in which VASP ended in another spin state, and those in which it gave no value. In 58 tests of r²SCAN, PBEsol and RPBE on small cells, these settings gave forces within 0.5% of those at 600 eV with the default cores.", "doubts": ["A charged defect's binding here includes the electrostatic potential of a charged line, which depends on the distance to the other core, and in a real crystal on its screening."], "charge": {"at_the_core": -1, "in_the_perfect_crystal": -1}, "binding_energy_eV": {"r²SCAN": 0.51, "HSE06": 0.47, "dielectric-dependent r²SCAN hybrid": 0.51}, "agreement": "All find attraction. They span 0.04 eV, or 8% of their mean size.", "by_charge": {"+3": {"r²SCAN at the core": "leaves holes in a band", "r²SCAN in the perfect crystal": "not calculated"}, "+1": {"r²SCAN at the core": "3 As at 2.16–2.22 Å, 0.0 μB", "r²SCAN in the perfect crystal": "leaves holes in a band"}, "0": {"r²SCAN at the core": "2 As + 1 Al at 2.15–2.52 Å, 1.0 μB", "r²SCAN in the perfect crystal": "leaves holes in a band"}, "−1": {"r²SCAN at the core": "2 As + 1 Al at 2.16–2.46 Å, 0.0 μB", "r²SCAN in the perfect crystal": "4 As at 2.31 Å, 0.0 μB", "binding_eV": {"r²SCAN": 0.51, "HSE06": 0.47}}}, "charge_levels": {"about": "Transitions between the charges that count, in eV above the perfect crystal's valence edge, so with no shallow, hydrogen-like ones. HSE06 has only the charges that r²SCAN makes stable in or near its gap, at the core or in the crystal. The core's are given only within the window in which the clean core stays neutral, as judged by the clean array's bands and by opening or forming a bond to trap two carriers, with like trials of one.", "r²SCAN": {"crystal's_gap": 1.81, "in_the_perfect_crystal": "none found", "window": [0.4, 1.21], "at_the_core": {"+1/−1": 0.61}, "binding_eV_with_the_Fermi_level_at_the_window's_ends": [0.93, 0.51]}, "HSE06": {"crystal's_gap": 2.09, "in_the_perfect_crystal": "none found", "window": [0.43, 1.48], "at_the_core": {"+1/−1": 0.82}, "binding_eV_with_the_Fermi_level_at_the_window's_ends": [1.25, 0.47]}}, "by_place": {"about": "r²SCAN's binding at each unlike place that it relaxed, with the charge −1 there and in the perfect crystal.", "columns": ["x from the core's middle (Å)", "y", "the clean site's volume (% over the crystal's)", "nearest atoms", "binding (eV)"], "rows": [[-0.3, 1.1, 18.6, "2 As + 1 Al at 2.16–2.46 Å", 0.51], [-1.6, 4.0, -6.5, "4 As at 2.22–2.33 Å", 0.39], [2.4, 0.8, 0.7, "3 As + 1 Al at 2.19–2.47 Å", 0.3], [1.8, 4.0, -6.1, "4 As at 2.23–2.30 Å", 0.23], [-9.5, -9.4, 0.1, "4 As at 2.30–2.31 Å", -0.03, "between the dislocations"], [2.7, 0.9, 0.7, "3 As at 2.18–2.25 Å", -0.16]]}, "structures_in_r²SCAN": {"about": "Of the main states. Atoms are given in Å from the guest, with z along the line, and at the core y normal to {111}. The crystal's nearest neighbours are 2.46 Å apart. A Löwdin charge depends on its basis, and suits only a comparison of the two places.", "clean_core": {"period_ang": 4.02, "in_8.03_ang_of_line": {"rings_of_3_4_5_or_7_atoms": {"5": 2, "7": 6}, "atoms_without_their_four_usual_neighbours": {"Al bonded to 1 Al and 2 As": 2, "Al bonded to 1 Al and 3 As": 2}}, "shortest_and_longest_bonds_ang": {"Al–As": [2.38, 2.64], "Al–Al": [2.53, 2.53]}, "least_and_greatest_bond_angle_deg": [92, 141]}, "at_the_core": {"ang_from_the_core's_middle": 1.1, "side": "the extra half-plane's (compressed)", "clean_site's_Voronoi_volume_percent_over_the_crystal's": 18.6, "clean_site's_neighbours": {"Al": 1, "As": 2}, "electron's_potential_energy_at_the_clean_site_over_the_far_atoms'_eV": -0.04, "nearest_atoms": "2 As + 1 Al at 2.16–2.46 Å", "ang_off_its_site": 0.24, "host_atoms_that_moved_over_0.3_bonds": 1, "Lowdin_charge_e": 1.33, "moment_added_to_the_cell_muB": 0.0, "charge_correction_eV": 0.07, "atoms": ["Be 0.00 0.00 0.00", "As -1.69 -1.27 -0.44", "As -0.12 1.95 -1.03", "Al 2.33 -0.26 0.74", "Al 0.32 -0.15 3.02", "Al -1.29 2.93 0.91", "Al -3.03 -0.52 1.47", "As -0.21 2.21 2.93", "Al 2.07 2.92 -1.19", "As 3.30 -1.29 -1.39", "As 3.11 2.07 0.80", "Al -1.12 -3.68 -0.10", "Al -2.99 -0.49 -2.45", "As -1.77 -1.31 3.49", "As -3.47 1.91 1.18", "Al 0.16 -0.07 -4.26", "Al 2.52 -0.29 -3.46", "Al -1.27 2.86 -2.98"]}, "in_the_perfect_crystal": {"nearest_atoms": "4 As at 2.31 Å", "ang_off_its_site": 0.0, "host_atoms_that_moved_over_0.3_bonds": 0, "Lowdin_charge_e": 1.38, "moment_added_to_the_cell_muB": 0.0, "charge_correction_eV": 0.07, "atoms": ["Be 0.00 0.00 0.00", "As 0.00 2.31 0.00", "As -2.17 -0.77 0.00", "As 1.09 -0.77 -1.88", "As 1.09 -0.77 1.89", "Al -1.13 3.24 -1.96", "Al -3.43 -0.01 -1.96", "Al 1.15 -3.21 -1.99", "Al -2.30 -3.21 0.00", "Al -1.13 3.24 1.96", "Al -3.43 -0.01 1.96", "Al 1.15 -3.21 2.00", "Al 2.26 3.24 0.00", "Al 3.41 -0.01 -1.99", "Al 3.41 -0.01 2.00", "Al 0.02 -0.01 -3.96", "Al 0.02 -0.02 3.96"]}}, "run_times": ["r²SCAN relaxation of the host alone in the dipole's cell, with a search for lower electronic states, in our DFT code (576 atoms): 31 s on one H100.", "a search of a defect's sites and shapes, with the learned potential PET-MAD, 2 runs (576 atoms): 175 to 209 s each on 16 vCPUs (AMD EPYC, Intel Xeon).", "r²SCAN relaxation of the defect in the dipole's cell, with a search for lower electronic states, in our DFT code, 19 runs (576 atoms): 28 to 204 s each on one H100.", "relaxations with a learned potential, and not DFT, 7 runs (576 atoms): 4 to 9 s each on one shared H100.", "r²SCAN relaxation of the host after the guest has left, in the dipole's cell, with a search for lower electronic states, in our DFT code, 6 runs (576 atoms): 32 to 44 s each on one H100.", "HSE06 single point of the defect in the dipole's cell, with a search for lower electronic states, in our DFT code, 3 runs (576 atoms): 48 to 51 s each on one H100.", "HSE06 single point of the host alone in the dipole's cell, with a search for lower electronic states, in our DFT code (576 atoms): 49 s on one H100.", "r²SCAN relaxation of carriers that the clean core traps, in the dipole's cell, with a search for lower electronic states, in our DFT code, 6 runs (576 atoms): 59 to 169 s each on one H100.", "HSE06 single point of carriers that the clean core traps, in the dipole's cell, with a search for lower electronic states, in our DFT code, 3 runs (576 atoms): 52 to 53 s each on one H100.", "dielectric-dependent r²SCAN hybrid single point of the defect in the dipole's cell, with a search for lower electronic states, in our DFT code (576 atoms): 70 s on one H100.", "dielectric-dependent r²SCAN hybrid single point of the host alone in the dipole's cell, with a search for lower electronic states, in our DFT code (576 atoms): 70 s on one H100.", "r²SCAN relaxation of the host alone in the perfect supercell, with a search for lower electronic states, in our DFT code (576 atoms): 24 s on one H100.", "r²SCAN relaxation of the defect in the perfect supercell, with a search for lower electronic states, in our DFT code, 4 runs (576 atoms): 31 to 56 s each on one H100.", "HSE06 single point of the defect in the perfect supercell, with a search for lower electronic states, in our DFT code (576 atoms): 53 s on one H100.", "HSE06 single point of the host alone in the perfect supercell, with a search for lower electronic states, in our DFT code (576 atoms): 50 s on one H100.", "dielectric-dependent r²SCAN hybrid single point of the defect in the perfect supercell, with a search for lower electronic states, in our DFT code (576 atoms): 71 s on one H100.", "dielectric-dependent r²SCAN hybrid single point of the host alone in the perfect supercell, with a search for lower electronic states, in our DFT code (576 atoms): 72 s on one H100."]}